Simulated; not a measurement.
{"formula": "KPuBr5", "space_group": "C2/c", "property": "orbital make-up of the electronic states", "method": {"name": "r²SCAN+U (U = 1 eV on Pu), with Löwdin's projections of the states", "program": "dft", "known_error": "We haven't tested it with a U on an f shell, and without a U another choice of orbitals often changes a share by 10 to 60% of itself, and typically moves a centre by 0.1 eV, or by 0.3 for an early metal's d and 0.7 for a metal's p."}, "notes": ["The DFT code projects the states on free atoms' orbitals, made orthogonal by Löwdin's method, and our own script averages over energy, so counts and shares are approximate.", "A shell's centre is the mean energy of the middle 80% of its filled states, over all its element's atoms, and its marks are the means around their 10% and 90% points. Its count includes its share of the bonds, so a formally empty shell has one too.", "Energies are from the valence-band top, and states are counted down to −12 eV, or −17 for K 3p, Pu 6d and Br 4p. A shell may have gaps between its marks, so its centre is a mean and needn't be a level. Weight in a distant band can pull a mark far out, and the centre too.", "The U lowers the filled states of the shell that it acts on and raises the empty ones, so these figures depend on its size.", "In reality the 5f states of Pu are much changed by spin–orbit coupling and by correlation, which are left out, so their figures are only a rough guide.", "The shares of the highest filled and the lowest empty state are means over any states that are degenerate with them. Those within 0.3 eV can differ, since a flatter band nearby can outweigh that state.", "The rest of the states lies in shells that aren't named, such as most elements' outer s, or in no orbital, as between the atoms. Most metals' empty p shells aren't projected on, so their neighbours' counts and shares take in part of that weight.", "The d shell of Pu is wide enough to take in part of the neighbours' states, so its weight in the filled states can be too high.", "These states are calculated without spin–orbit coupling, which would split Br 4p.", "The remaining notes are on the crystal's structure and ground state.", "r²SCAN+U can choose the wrong magnetic order, or give one to a crystal that really has none."], "caution": "The crystal's structure or ground state is in some doubt; see the notes after the results.", "structure": {"cell": {"a": 12.586, "b": 8.595, "c": 11.21, "beta": 114.33}, "sites": [["K", "4e", 0, 0.4712, 0.25], ["Pu", "4a", 0, 0, 0], ["Br", "4e", 0, 0.0758, 0.25], ["Br", "8f", 0.0865, 0.294, 0.0076], ["Br", "8f", 0.2154, 0.1237, 0.6216]], "relaxed_in": "r²SCAN+U (U = 1 eV on Pu)", "starting_structure": "a calculated one from the Alexandria database"}, "values": {"filled_shells": {"K 3p": {"electrons_per_atom": 6.0, "centre_eV": -12.21, "lower_mark_eV": -12.3, "upper_mark_eV": -12.2}, "Pu 6d": {"electrons_per_atom": 2.3, "centre_eV": null, "lower_mark_eV": null, "upper_mark_eV": -1.2}, "Pu 5f": {"electrons_per_atom": 4.9, "centre_eV": -1.87, "lower_mark_eV": -2.4, "upper_mark_eV": -0.5}, "Br 4p": {"electrons_per_atom": 5.3, "centre_eV": -1.28, "lower_mark_eV": -2.5, "upper_mark_eV": -0.3}}, "shares_within_0.3_eV_of_the_valence_band_top_percent": {"Br 4p": 91, "Pu 5f": 7, "Pu 6d": 1, "the rest": 1}, "shares_within_0.3_eV_of_the_conduction_band_bottom_percent": {"Pu 5f": 83, "Br 4p": 15, "the rest": 2}, "shares_of_the_highest_filled_state_percent": {"Br 4p": 82, "Pu 5f": 17, "the rest": 1}, "shares_of_the_lowest_empty_state_percent": {"Pu 5f": 96, "Br 4p": 2, "the rest": 1}, "other_spins_edge_below_the_valence_band_top_eV": 0.16, "other_spins_edge_above_the_conduction_band_bottom_eV": 1.19, "top_and_bottom_have_opposite_spins": false}, "ground_state": {"method": "r²SCAN+U", "program": "dft", "energy_above_hull_meV_per_atom": 58, "magnetic_order": "ferromagnetic"}, "notes_on_the_results": {"notes": ["Part of Pu 6d lies far down, among the s bands, which pull its lower mark down to −13.6 eV, and can pull its centre too, which comes out at −4.06 eV, so neither is given as a value.", "The highest energy at which K 3p holds most of the states is −12.16 eV, and the next band begins 8.50 eV above that.", "The remaining notes are on the crystal's structure and ground state.", "The ground state's moments on plutonium are the spins alone, without the orbital moments that spin–orbit coupling brings. The real moments on plutonium, and their order, may be quite different, or they may vanish.", "The electrons with a U may settle in several states, and this is the lowest that a search found in this cell."]}, "run_times": {"this_property": ["r²SCAN+U single point with density of states (14 atoms, 4×4×4 k-mesh, 9×9×9 k-mesh for the density of states, spin-polarised): 3.0 min on 16 vCPUs (Intel Xeon)."]}}